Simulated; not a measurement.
{"formula": "PrNi2Sb2", "space_group": "P4/nmm", "property": "Mössbauer parameters", "of": {"nucleus": "121Sb"}, "method": {"name": "r²SCAN", "program": "our DFT code", "known_error": "In our tests its isomer shifts missed 16 measured ones by 0.5 mm/s on average, and its quadrupole couplings missed 83 measured ones of various elements, three of them Sb's, by 10% in the median."}, "notes": ["The parameters are for atoms at rest. Velocities are for the γ ray of 37.13 keV. The coupling is eQVzz, for the ground level's tabulated quadrupole moment Q of −543 mb (Stone, IAEA, INDC(NDS)-0833, 2021). A site's number counts its element's sites in the structure's order.", "The isomer shift is against InSb, from the density at the nucleus by a straight line that is fitted to the measured shifts of 16 sites. In our tests that line put InSb itself at +0.47 mm/s, and not at zero. How well it ranks similar crystals hasn't been tested. Any hyperfine field from the 4f moments of Pr is left out.", "Spin–orbit coupling is left out, which can move the gradients at and beside Sb. In our tests it moved some heavy elements' by next to nothing, and Bi's in Bi₂Se₃ by over half.", "The remaining notes are on the crystal's structure and ground state.", "Pr is calculated as trivalent, with its 4f electrons held in the core, so their moment and levels are left out. Its PAW file is pslibrary's, regenerated with an added f projector that was set by agreement with VASP.", "The ground state's values with spin–orbit coupling are our DFT code's without it, plus the changes that VASP finds in r²SCAN, since our DFT code can't add it with our PAW files that hold 4f electrons in the core."], "caution": "Some of these results are doubtful; see the notes after them.", "structure": {"origin_choice": 2, "cell": {"a": 4.47, "c": 9.979}, "sites": [["Pr", "2c", 0.25, 0.25, 0.239], ["Ni", "2a", 0.75, 0.25, 0], ["Ni", "2c", 0.25, 0.25, 0.6222], ["Sb", "2b", 0.75, 0.25, 0.5], ["Sb", "2c", 0.25, 0.25, 0.8745]], "relaxed_in": "r²SCAN", "starting_structure": "a calculated one from the Materials Project"}, "values": {"sites": {"Sb1": {"isomer_shift_mm_per_s": 0.24, "quadrupole_coupling_mm_per_s": 7.91, "Vzz_1e21_V_per_m2": -18.0, "asymmetry": 0, "Vzz_axis": "along c"}, "Sb2": {"isomer_shift_mm_per_s": 2.29, "quadrupole_coupling_mm_per_s": -0.18, "Vzz_1e21_V_per_m2": 0.41, "asymmetry": 0, "Vzz_axis": "along c (towards a neighbouring Ni)"}}, "mean_isomer_shift_mm_per_s": 1.27}, "ground_state": {"method": "r²SCAN", "program": "our DFT code", "energy_above_hull_meV_per_atom": 0, "magnetic_order_without_4f_moments": "none"}, "notes_on_the_results": {"notes": ["At Sb2, a coarser mesh of k-points changes the quadrupole coupling by 0.01 mm/s.", "By Löwdin's projections, Sb1's valence shell holds 1.64 s and 3.53 p electrons, of which the p orbital along the axis of Vzz holds 1.32 electrons, and the two across it 1.10 each on average; Sb2's valence shell holds 1.55 s and 3.80 p electrons, of which the p orbital along the axis of Vzz holds 1.26 electrons, and the two across it 1.27 each on average. These counts move charge from anions to cations, so they compare only between sites with like neighbours, and to about 0.03 electron. In our tests such counts followed large changes of a gradient, but not always those of about 10%. In a few test crystals an s electron was worth about −19 mm/s of shift, and a p electron +1.", "The remaining notes are on the crystal's structure and ground state.", "Learned potentials relaxed some other structures of this formula and put them higher, and DFT didn't calculate them, so one may still be lower."]}, "run_times": {"this_property": ["Our DFT code, r²SCAN single point with electric field gradients, 2 runs (10 atoms): 13 s (968 k-points) and 28 s (1,960 k-points) on 16 vCPUs (AMD EPYC).", "Our DFT code, r²SCAN single point (10 atoms, 432 k-points): 42 s on 4 vCPUs (AMD EPYC).", "Together these used 14 vCPU-minutes."]}}